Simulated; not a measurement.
{"formula": "InTiS2", "space_group": "P3m1", "property": "optical response and colour of a metal", "method": {"name": "r²SCAN+rVV10", "program": "dft", "known_error": "In our tests on 21 metals, its reflectance near 633 nm missed the measured one by 4 percentage points in the median, but by 19 to 28 in copper, TiN and AuAl₂, and in an earlier test by 38 in VN."}, "notes": ["The spectrum is that of independent particles, without local fields or spin–orbit coupling. The free electrons' damping isn't calculated, but taken as 0.1 eV. The transitions between bands are smeared by 0.1 eV, and their lifetimes, which would smooth peaks and dips, are left out.", "A reflectance is a flat surface's at normal incidence, and the colour is that of its mirror reflection in daylight. They and ε are means over polarisations. The film is free-standing and has that mean ε, and the sunlight is AM1.5G. The sphere is far smaller than the wavelength, and a value for a range is a mean over photon energy.", "Local fields would change ε most for light polarised perpendicular to its layers.", "The lowest plasmon is taken as the first energy at which ε₁ rises through zero with an ε₂ under 2, or under 5 if that zero is sharp. The strongest peak of energy loss can lie far higher."], "caution": "The crystal's structure or ground state is in some doubt; see the notes after the results.", "structure": {"cell": {"a": 3.371, "c": 8.443}, "sites": [["In", "1a", 0, 0, 0], ["Ti", "1b", "1/3", "2/3", 0.498], ["S", "1a", 0, 0, 0.6689], ["S", "1c", "2/3", "1/3", 0.3277]], "relaxed_in": "r²SCAN+rVV10", "starting_structure": "a calculated one from the Alexandria database"}, "values": {"unscreened_plasma_energy_of_free_electrons_eV": 4.37, "least_unscreened_plasma_energy_over_polarisations_eV": 1.91, "polarisation_of_plasmon_and_onset": "across c", "lowest_plasmon_eV": 7.89, "interband_onset_eV": null, "reflectance_percent": {"450 nm": 43, "550 nm": 49, "633 nm": 51, "650 nm": 51}, "permittivity_at_633_nm": {"ε1": -2.0, "ε2": 12}, "interband_ε2": {"0.5 eV": 20, "0.75 eV": 26, "1 eV": 28, "1.25 eV": 15, "1.5 eV": 11, "2 eV": 11, "3 eV": 5.1, "5 eV": 8.7}, "plasmonic_quality_−ε1/ε2_at_633_nm": 0.17, "colour_CIELAB": {"L*": 76, "a*": -1, "b*": 7, "C*": 7}, "sunlight_absorbed_by_an_opaque_piece_percent": 47, "daylight_through_a_10_nm_film_percent": 42, "width_of_hyperbolic_range_eV": 0.0, "absorption_of_a_small_sphere_in_water_um2_per_um3": {"400 to 700 nm": 27, "700 to 1350 nm": 5.5}, "mean_interband_ε2_from_800_to_2500_nm": 21}, "ground_state": {"method": "r²SCAN+rVV10", "program": "dft", "energy_above_hull_meV_per_atom": 35, "magnetic_order": "none"}, "notes_on_the_results": {"notes": ["The free electrons' plasma energy is 4.37 eV (5.2 across c and 1.9 along c). The plasmon is given for light polarised across c, where the crystal conducts best. That polarisation's ε₁ first rises through zero at 3.15 eV, but with an ε₂ of 4.0 that is too damped to count as a plasmon. With such a loss a zero counts only if its width is under a fifth of its energy, and this one's width is 0.84 eV. The lowest zero that is sharp, or has little loss, is the plasmon at 7.89 eV. By axis, the lowest plasmons are: 7.89 eV (a zero at 3.15 eV is too damped) across c and none under 8 eV (a zero at 0.42 eV is too damped) along c.", "Up to 8 eV, the mean ε₂ of the transitions between bands has local peaks of 31 at 0.9 eV and 10 at 4.8 eV. For light polarised across c, the ε₂ of the transitions between bands is already over 1 at 0.3 eV, the lowest energy that is looked at, so no onset is given. A clear window, in which it stays under 1 just above the plasmon, is looked for only where the plasmon lies under 5 eV.", "At 633 nm, by axis, ε is −6.6 + 13i across c and 7.3 + 9.4i along c. Depending on the polarisation, it reflects 59% across c and 35% along c, a contrast of 24 points.", "Between 0.5 and 5 eV, a small sphere of it in water absorbs with its most prominent peak at 2.95 eV, where its cross-section for each volume is 45 μm² per μm³ and ε is −1.7 + 4.6i for the polarisation that absorbs most. By 5 eV that cross-section has risen further, to 57. The sphere's plasmon needs ε₁ near −3.5 and a small ε₂.", "From 0.42 eV to 3.15 eV, ε₁ is negative for one polarisation and positive for another, and that is the widest of several such stretches. But to count as hyperbolic it has to be larger in size than ε₂ in both, and no such range is 0.05 eV wide. Within that stretch it comes nearest at 1.32 eV, where ε is −17 + 20i across c and 10 + 3.2i along c.", "The remaining notes are on the crystal's structure and ground state.", "Another structure of this formula, one from Alexandria in space group R-3m, lies 14 meV per atom below the crystal."]}, "run_times": {"this_property": ["r²SCAN+rVV10 single point with independent-particle optics (4 atoms, 845 k-points, 50 bands, k·p interpolation between the k-points): 59 s on 4 vCPUs (Intel Xeon)."]}}